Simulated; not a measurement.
{"formula": "CaCu2F6", "space_group": "C2/m", "property": "effective masses", "method": {"name": "r²SCAN without spin–orbit coupling or phonons, as the bare bands' conductivity masses, averaged over each edge's carriers at 300 K", "program": "The DFT code and BoltzTraP2 26.3.1", "known_error": "We have no test on magnets or on bands as narrow as its electrons' and holes', whose masses depend strongly on the functional, and whose real carriers often hop as small polarons."}, "notes": ["A carrier's mass is the harmonic mean over directions.", "The distance to the next band is the least at one k-point, among the states within 0.1 eV of the edge.", "The masses are averaged over magnetic domains.", "The moments are held in their order, which a real crystal may have lost at 300 K. Another order, even of nearly the same energy, can halve or double a heavy mass.", "Values are capped at 50 mₑ. A heavier mass is only rough, and the interpolation's noise can make it far too light.", "The remaining notes are on the crystal's structure and ground state.", "r²SCAN can choose the wrong magnetic order, or give one to a crystal that really has none."], "caution": "Some of these results are doubtful; see the notes after them.", "structure": {"cell": {"a": 10.627, "b": 3.816, "c": 7.186, "beta": 123.77}, "sites": [["Ca", "2a", 0, 0, 0], ["Cu", "4i", 0.175, 0, 0.6083], ["F", "4i", -0.0009, 0, 0.6863], ["F", "4i", 0.2949, 0, 0.3909], ["F", "4i", 0.3513, 0, 0.899]], "relaxed_in": "r²SCAN", "starting_structure": "a calculated one from the Alexandria database"}, "values": {"electron_mass_mₑ": 46, "electron_masses_by_direction_mₑ": {"at 5° from the normal to the ab plane": 38, "along b": 42, "at 5° from a": "over 50"}, "electron_density_of_states_mass_mₑ": 24, "effective_density_of_conduction_states_at_300_K_per_cm3": 2.9e+21, "distance_to_the_next_conduction_band_of_its_spin_eV": 0.0, "hole_mass_mₑ": 28, "hole_masses_by_direction_mₑ": {"at 4° from [10−1]": 18, "along b": 22, "at 21° from [101]": "over 50"}, "hole_density_of_states_mass_mₑ": 22, "effective_density_of_valence_states_at_300_K_per_cm3": 2.5e+21, "distance_to_the_next_valence_band_of_its_spin_eV": 0.0}, "ground_state": {"method": "r²SCAN", "program": "dft", "energy_above_hull_meV_per_atom": 48, "magnetic_order": "antiferromagnetic"}, "notes_on_the_results": {"notes": ["Electrons: 38.2 mₑ at 5° from the normal to the ab plane, 42.4 along b and 62 at 5° from a, with a harmonic mean of 45.6. Their density-of-states mass, with all bands and valleys, is 23.9 mₑ. At the edge's own wavevector, the next band of its spin lies 0.09 eV higher. Among the states within 0.1 eV of the edge, that vertical distance falls to zero.", "Holes: 17.9 mₑ at 4° from [10−1], 22.3 along b and 210 at 21° from [101], with a harmonic mean of 28.4. Their density-of-states mass, with all bands and valleys, is 21.6 mₑ. At the edge's own wavevector, the next band of its spin lies 0.15 eV lower. Among the states within 0.1 eV of the edge, that vertical distance falls to zero.", "The gap of these bands, 1.66 eV, is well under HSE06's, 4.98, but HSE06 can overstate the gaps of such compounds, so either may be the nearer.", "The magnetic cell is twice as large as the crystal's primitive cell. That folds the bands, so the next band can be the same one, brought from another wavevector.", "The remaining notes are on the crystal's structure and ground state.", "Without a U, the gap in r²SCAN of a compound with moments on an open d shell can be several times too narrow."]}, "run_times": {"this_property": ["r²SCAN single point with band energies, 5 runs (18 atoms, 180 k-points, spin-polarised): from 17 s (bands at 2 k-points) to 73 s (bands at 320 k-points) on 16 vCPUs (AMD EPYC), summing to 4.5 min.", "BoltzTraP2, band interpolation and Boltzmann transport (18 atoms, 10 bands, 327 irreducible k-points): 7 s on 4 vCPUs (AMD EPYC).", "Together these used 72 vCPU-minutes."]}}